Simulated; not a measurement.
{"formula": "C2H14F2Fe2N2O10S2", "space_group": "P-1", "property": "Bader charges", "method": {"name": "r²SCAN+U+rVV10 (U = 2.5 eV on Fe), with Bader's analysis of the density", "program": "our DFT code", "known_error": "In our tests on over 100 crystals, our DFT code's and VASP's mean charges of an element differed by 0.01 e in the median, and by about 0.3 e at most, in perchlorates, where our DFT code's match a calculation with all the electrons."}, "notes": ["Sites are numbered by element in the order of the structure's list, and are given only where an element's atoms differ by 0.05 e or more.", "A Bader charge is not an oxidation state: in a salt it's usually smaller, and in an alloy it also counts how the atoms share the space.", "Our own script averages the atoms' charges, and gives any maximum of the density on a bond between two like atoms of a non-metal or metalloid to those atoms.", "The remaining notes are on the crystal's structure and ground state.", "In our tests on oxides, the gap in r²SCAN with a U missed measured ones by 0.5 eV on average, and was about as often too wide as too narrow.", "r²SCAN+U+rVV10 can choose the wrong magnetic order, or give one to a crystal that really has none."], "structure": {"cell": {"a": 4.958, "b": 7.272, "c": 9.082, "alpha": 72.37, "beta": 85.72, "gamma": 72.39}, "sites": [["N", "2i", 0.0864, 0.219, 0.5484], ["H", "2i", 0.07, 0.7882, 0.5175], ["H", "2i", 0.1106, 0.1062, 0.652], ["H", "2i", 0.1922, 0.5613, 0.3651], ["H", "2i", 0.1673, 0.4176, 0.6538], ["H", "2i", 0.277, 0.194, 0.4919], ["H", "2i", 0.4602, 0.9494, 0.1695], ["H", "2i", 0.4708, 0.7414, 0.1533], ["Fe", "1a", 0, 0, 0], ["Fe", "1c", 0, 0.5, 0], ["C", "2i", 0.0091, 0.4187, 0.5762], ["O", "2i", 0.2874, 0.9033, 0.8256], ["O", "2i", 0.2483, 0.3133, 0.2056], ["O", "2i", 0.3548, 0.5477, 0.8524], ["O", "2i", 0.343, 0.8613, 0.1746], ["O", "2i", 0.3887, 0.7834, 0.6014], ["S", "2i", 0.4456, 0.7267, 0.77], ["F", "2i", 0.0856, 0.2577, 0.9263]], "relaxed_in": "r²SCAN+U+rVV10 (U = 2.5 eV on Fe)", "starting_structure": "a measured one from the Crystallography Open Database"}, "values": {"mean_charges_e": {"N": -1.16, "H": 0.42, "Fe": 1.58, "C": 0.32, "O": -1.39, "S": 4.07, "F": -0.8}, "charges_of_unlike_sites_e": {"H1": 0.51, "H2": 0.51, "H3": 0.08, "H4": 0.09, "H5": 0.51, "H6": 0.63, "H7": 0.63, "O1": -1.44, "O2": -1.43, "O3": -1.43, "O4": -1.24, "O5": -1.42}, "mean_basin_volumes_Å3": {"N": 12.7, "H": 3.1, "Fe": 9.6, "C": 7.6, "O": 15.7, "S": 3.5, "F": 13.7}}, "ground_state": {"method": "r²SCAN+U+rVV10", "program": "our DFT code", "energy_above_hull_meV_per_atom": 52, "magnetic_order": "ferrimagnetic"}, "notes_on_the_results": {"notes": ["The remaining notes are on the crystal's structure and ground state.", "Its opposed Fe moments are equal, as in an antiferromagnet, and it counts as ferrimagnetic only because no symmetry relates their sites."]}, "run_times": {"this_property": ["Our DFT code, r²SCAN+U+rVV10 single point with Bader charges (34 atoms, 140 k-points, spin-polarised): 55 s on 16 vCPUs (AMD EPYC)."]}}